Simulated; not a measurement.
{"formula": "KMnPaSe4", "space_group": "P2_1/m", "property": "orbital make-up of the electronic states", "method": {"name": "r²SCAN+rVV10, with Löwdin's projections of the states", "program": "our DFT code", "known_error": "In our tests on 61 crystals, our DFT code and VASP agreed within 0.05 eV on a centre and 1 point on a share nine times in ten, but another choice of orbitals often changes a share by 10 to 60% of itself, and typically moves a centre by 0.1 eV, or by 0.3 for an early metal's d and 0.7 for a metal's p."}, "notes": ["Our DFT code projects the states on free atoms' orbitals, made orthogonal by Löwdin's method, and our own script averages over energy, so counts and shares are approximate.", "A shell's centre is the mean energy of the middle 80% of its filled states, over all its element's atoms, and its marks are the means around their 10% and 90% points. Its count includes its share of the bonds, so a formally empty shell has one too.", "Energies are from the valence-band top, and states are counted down to −12 eV, or −17 for K 3p, Pa 6d and Se 4p. A shell may have gaps between its marks, so its centre is a mean and needn't be a level. Weight in a distant band can pull a mark far out, and the centre too.", "In reality the 5f states of Pa are much changed by spin–orbit coupling and by correlation, which are left out, so their figures are only a rough guide.", "The shares of the highest filled and the lowest empty state are means over any states that are degenerate with them. Those within 0.3 eV can differ, since a flatter band nearby can outweigh that state.", "The rest of the states lies in shells that aren't named, such as most elements' outer s, or in no orbital, as between the atoms. Most metals' empty p shells aren't projected on, so their neighbours' counts and shares take in part of that weight.", "The d shell of Pa is wide enough to take in part of the neighbours' states, so its weight in the filled states can be too high.", "These states are calculated without spin–orbit coupling, which would split Se 4p.", "The remaining notes are on the crystal's structure and ground state.", "Few compounds of Pa have been made, so a missing competing phase is likelier than usual.", "Without a U, the gap in r²SCAN+rVV10 of a compound with moments on an open d shell can be several times too narrow.", "With spin–orbit coupling a gap in r²SCAN+rVV10 is usually too narrow, so it needn't be nearer the real one than the gap without.", "r²SCAN+rVV10 can choose the wrong magnetic order, or give one to a crystal that really has none."], "values": {"filled_shells": {"K 3p": {"electrons_per_atom": 6.0, "centre_eV": -14.13, "lower_mark_eV": -14.2, "upper_mark_eV": -13.9}, "Mn 3d": {"electrons_per_atom": 5.3, "centre_eV": -3.09, "lower_mark_eV": -4.3, "upper_mark_eV": -1.1}, "Pa 6d": {"electrons_per_atom": 2.7, "centre_eV": null, "lower_mark_eV": null, "upper_mark_eV": -1.8}, "Pa 5f": {"electrons_per_atom": 1.7, "centre_eV": -1.72, "lower_mark_eV": -3.4, "upper_mark_eV": -0.6}, "Se 4p": {"electrons_per_atom": 4.6, "centre_eV": -2.71, "lower_mark_eV": -4.4, "upper_mark_eV": -1.1}}, "shares_within_0.3_eV_of_the_valence_band_top_percent": {"Se 4p": 54, "Pa 5f": 25, "Mn 3d": 15, "Pa 6d": 3, "the rest": 3}, "shares_within_0.3_eV_of_the_conduction_band_bottom_percent": {"Pa 5f": 91, "Se 4p": 4, "Mn 3d": 2, "Pa 6d": 2, "the rest": 2}, "shares_of_the_highest_filled_state_percent": {"Se 4p": 65, "Pa 5f": 15, "Mn 3d": 12, "Pa 6d": 6, "the rest": 2}, "shares_of_the_lowest_empty_state_percent": {"Pa 5f": 92, "Se 4p": 3, "Mn 3d": 2, "Pa 6d": 1, "the rest": 2}}, "structure": {"cell": {"a": 6.74, "b": 6.767, "c": 8.983, "beta": 109.61}, "sites": [["K", "2e", 0.2611, 0.25, 0.4493], ["Mn", "2e", 0.7294, 0.25, 0.8247], ["Pa", "2e", 0.2689, 0.25, 0.9442], ["Se", "2e", 0.9431, 0.25, 0.6559], ["Se", "2e", 0.9689, 0.25, 0.0951], ["Se", "4f", 0.4683, 0.5147, 0.7922]], "relaxed_in": "r²SCAN+rVV10", "starting_structure": "a calculated one from the Alexandria database"}, "ground_state": {"method": "r²SCAN+rVV10", "program": "our DFT code", "energy_above_hull_meV_per_atom": 60, "magnetic_order": "antiferromagnetic"}, "notes_on_the_results": {"notes": ["Part of Pa 6d lies far down, among the s bands, which pull its lower mark down to −12.8 eV, and can pull its centre too, which comes out at −4.58 eV, so neither is given as a value.", "The highest energy at which K 3p holds most of the states is −14.05 eV, and the next band begins 0.15 eV above that."]}, "run_times": {"this_property": ["Our DFT code, r²SCAN+rVV10 single point with density of states (14 atoms, 100 k-points, 504-point k-mesh for the density of states, spin-polarised): 5.4 min on 16 vCPUs (Intel Xeon)."]}}